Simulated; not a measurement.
{"formula": "Gd7Pd3", "space_group": "P6_3mc", "property": "optical response and colour of a metal", "method": {"name": "r²SCAN", "program": "dft", "known_error": "In our tests on 21 metals, its reflectance near 633 nm missed the measured one by 4 percentage points in the median, but by 19 to 28 in copper, TiN and AuAl₂, and in an earlier test by 38 in VN."}, "notes": ["The spectrum is that of independent particles, without local fields or spin–orbit coupling. The free electrons' damping isn't calculated, but taken as 0.1 eV. The transitions between bands are smeared by 0.1 eV, and their lifetimes, which would smooth peaks and dips, are left out.", "A reflectance is a flat surface's at normal incidence, and the colour is that of its mirror reflection in daylight. They and ε are means over polarisations. The film is free-standing and has that mean ε, and the sunlight is AM1.5G. The sphere is far smaller than the wavelength, and a value for a range is a mean over photon energy.", "These are the figures of the magnetic order that is given, and can change much with that order. The plasma energy and colour can be far off if the moments are false. r²SCAN misplaces the f levels of Gd, so the transitions from or to them are unreliable.", "The lowest plasmon is taken as the first energy at which ε₁ rises through zero with an ε₂ under 2, or under 5 if that zero is sharp. The strongest peak of energy loss can lie far higher. Over 8 eV ε₁ often grazes zero, so the plasmon can be many eV wide, and another zero could have counted. Its energy hasn't been tested against measurement.", "The remaining notes are on the crystal's structure and ground state.", "r²SCAN can choose the wrong magnetic order in a metal."], "structure": {"cell": {"a": 10.028, "c": 6.357}, "sites": [["Gd", "2b", "1/3", "2/3", 0], ["Gd", "6c", 0.1283, 0.8717, 0.1899], ["Gd", "6c", 0.4602, 0.5398, 0.5024], ["Pd", "6c", 0.1885, 0.8115, 0.7605]], "relaxed_in": "r²SCAN", "starting_structure": "a measured one from the Crystallography Open Database"}, "values": {"unscreened_plasma_energy_of_free_electrons_eV": 1.5, "least_unscreened_plasma_energy_over_polarisations_eV": 1.35, "polarisation_of_plasmon_and_onset": "along c", "lowest_plasmon_eV": 11.94, "interband_onset_eV": null, "reflectance_percent": {"450 nm": 48, "550 nm": 49, "633 nm": 56, "650 nm": 57}, "permittivity_at_633_nm": {"ε1": -4.5, "ε2": 15}, "interband_ε2": {"0.5 eV": 70, "0.75 eV": 45, "1 eV": 34, "1.25 eV": 28, "1.5 eV": 24, "2 eV": 14, "3 eV": 8.7, "5 eV": 6.7}, "plasmonic_quality_−ε1/ε2_at_633_nm": 0.3, "colour_CIELAB": {"L*": 76, "a*": 3, "b*": 4, "C*": 5}, "sunlight_absorbed_by_an_opaque_piece_percent": 44, "daylight_through_a_10_nm_film_percent": 33, "width_of_hyperbolic_range_eV": 0.0, "absorption_of_a_small_sphere_in_water_um2_per_um3": {"400 to 700 nm": 22, "700 to 1350 nm": 5.6}, "mean_interband_ε2_from_800_to_2500_nm": 37}, "ground_state": {"method": "r²SCAN", "program": "dft", "energy_above_hull_meV_per_atom": 0, "magnetic_order": "ferromagnetic"}, "notes_on_the_results": {"notes": ["The free electrons' plasma energy is 1.50 eV (1.3 across c and 1.8 along c). The plasmon is given for light polarised along c, where the crystal conducts best. That polarisation's ε₁ first rises through zero at 0.12 eV, but with an ε₂ of 211 that is too damped to count as a plasmon. The lowest zero that is sharp, or has little loss, is the plasmon at 11.94 eV.", "For light polarised along c, the ε₂ of the transitions between bands is already over 1 at 0.3 eV, the lowest energy that is looked at, so no onset is given. A clear window, in which it stays under 1 just above the plasmon, is looked for only where the plasmon lies under 5 eV.", "At 633 nm, depending on the polarisation, it reflects 58% across c and 52% along c, a contrast of 7 points by the unrounded values.", "The absorption of a small sphere of it in water has no strong, clear peak between 0.5 and 5 eV, but rises to 75 μm² per μm³ by 5 eV. The sphere's plasmon needs ε₁ near −3.5 and a small ε₂.", "From 0.47 eV to 0.89 eV, ε₁ is negative for one polarisation and positive for another, and that is the widest of several such stretches. But to count as hyperbolic it has to be larger in size than ε₂ in both, and no such range is 0.05 eV wide. Within that stretch it comes nearest at 0.64 eV, where ε is 3.9 + 57i across c and −3.4 + 50i along c."]}, "run_times": {"this_property": ["r²SCAN single point with independent-particle optics (20 atoms, 288 k-points, 585 bands, k·p interpolation between the k-points, spin-polarised): 15 min on 16 vCPUs (AMD EPYC)."]}}